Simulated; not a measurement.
{"material": "amorphous Si₀.₇Sr₀.₃O₁.₂₄N₀.₃₁ on GaN", "family": "amorphous insulators on GaN and silicon carbide", "design": {"channel": "GaN", "host": "Si", "guest": "Sr", "share": 0.3, "nitrogen": 0.2}, "what": "one cell of amorphous Si₀.₇Sr₀.₃O₁.₂₄N₀.₃₁", "formula": "Sr14N14O57Si32", "method": "Quenched from the melt with the learned potential PET-MAD, which also gave the vibrations, and relaxed with its cell in r²SCAN (our DFT code). The gap with vibrations is from one snapshot, so its difference from the gap at rest is noisy. A gap is at Γ. It passes over one filled level for every 20 anions, and up to as many empty ones that are spread over fewer than ten atoms. The optical permittivity is from r²SCAN in VASP.", "check_against_measurements": {"summary": "Barriers for holes were compared with 18 photoemission values from three groups, mostly of simple oxides on GaN. A change of insulator within one group's values was 0.63 eV off, against 1.03 eV for predicting no change, but among the metal oxides alone it was hardly better than predicting no change. Barriers for electrons failed the same check (1.6 eV off, no better than no change), and oxynitrides, the interface's own dipole and the other properties are unchecked.", "properties": {"barrier for holes": {"bar": "missed, with an error in a change of 0.63 eV, where 0.5 was allowed and predicting no change gives 1.03", "least_change_taken_as_resolved": "0.65 eV"}}, "failed": {"barrier for electrons": "an error in a change of 1.63 eV, against a bar of 0.50 and 1.60 for predicting no change"}}, "known_limit": "Against 12 measured cases on GaN and SiC, ten of this method's conduction edges were within about 0.8 eV, as often high as low. MgO's was about 3 eV too low, and that of an oxide of Al and Ti 1.5 eV too high. So a change in the barrier for electrons between insulators was no better than predicting none.", "caveats": ["By our own rule, a cell is partly crystallised if its cations' strongest Bragg peak is over half a perfect crystal's. Glassy ones have 0.15 to 0.4 of it, and some lie between.", "The hybrid's gaps of these glasses can miss those of real films by about 2 eV either way. Silica's is 9.9 eV against a measured 8.9 (Afanas'ev and Stesmans, 2000), and MgO's barriers on GaN are 2.3 eV for holes and 0.1 for electrons, against a measured 1.2 and 2.8 (Supardan and colleagues, 2019)."], "quench_ps": 13.8, "partly_crystallised": false, "density_g_cm3": 3.067, "optical_permittivity_zz": 2.662, "gap_ev": {"r2scan": 3.62, "hse06": 4.512, "dielectric_dependent_pbe0": 6.312, "dielectric_dependent_pbe0_with_vibrations": 6.286}, "cations": {"Si": {"anions_around": 4.0, "median_bond_angstrom": 1.655}, "Sr": {"anions_around": 6.071, "median_bond_angstrom": 2.628}}, "largest_force_left_ev_angstrom": 0.047, "structure_from_learned_potential": {"lattice_angstrom": [[12.111, 0.0, 0.0], [0.0, 12.111, 0.0], [0.0, 0.0, 12.111]], "sites_fractional": [["N", 0.0006, 0.0806, 0.9861], ["O", 0.4029, 0.1962, 0.9524], ["N", 0.1074, 0.9346, 0.3786], ["O", 0.7732, 0.674, 0.0176], ["N", 0.4998, 0.6825, 0.5249], ["O", 0.4457, 0.2254, 0.2627], ["O", 0.8161, 0.2404, 0.8565], ["Sr", 0.8511, 0.0667, 0.5582], ["O", 0.9286, 0.3063, 0.2942], ["O", 0.6094, 0.7127, 0.1481], ["O", 0.2368, 0.4061, 0.5694], ["N", 0.6663, 0.3788, 0.7381], ["O", 0.0948, 0.0387, 0.5738], ["N", 0.0933, 0.0133, 0.1947], ["Si", 0.2105, 0.6368, 0.8255], ["O", 0.0753, 0.5546, 0.5402], ["Si", 0.7418, 0.2099, 0.97], ["Si", 0.2281, 0.8452, 0.6976], ["O", 0.3139, 0.2963, 0.1188], ["Sr", 0.908, 0.5019, 0.2677], ["O", 0.9817, 0.7048, 0.9744], ["Sr", 0.3265, 0.8498, 0.0539], ["Sr", 0.0146, 0.285, 0.8752], ["Si", 0.6601, 0.3877, 0.1097], ["Si", 0.1913, 0.0922, 0.6622], ["Sr", 0.7899, 0.1805, 0.2358], ["Si", 0.175, 0.9093, 0.2529], ["O", 0.7936, 0.7358, 0.4838], ["O", 0.5358, 0.6911, 0.7485], ["Si", 0.8635, 0.7627, 0.973], ["Si", 0.8859, 0.0119, 0.9683], ["Si", 0.0257, 0.5767, 0.9927], ["O", 0.9306, 0.6821, 0.6423], ["O", 0.1728, 0.7644, 0.793], ["Sr", 0.6494, 0.3552, 0.5227], ["Sr", 0.2777, 0.3357, 0.7532], ["Si", 0.7252, 0.6408, 0.1411], ["O", 0.2806, 0.6177, 0.5347], ["N", 0.5311, 0.3381, 0.0816], ["O", 0.867, 0.5362, 0.4983], ["Sr", 0.2243, 0.481, 0.1406], ["O", 0.6751, 0.5428, 0.4136], ["Si", 0.875, 0.7854, 0.5811], ["N", 0.4632, 0.3947, 0.8633], ["N", 0.395, 0.4468, 0.2587], ["Si", 0.6139, 0.9731, 0.3646], ["O", 0.9582, 0.4867, 0.9249], ["O", 0.7771, 0.0851, 0.0137], ["O", 0.9567, 0.8722, 0.518], ["Si", 0.5526, 0.6176, 0.6335], ["Si", 0.5615, 0.8359, 0.1727], ["Si", 0.444, 0.167, 0.602], ["Si", 0.7048, 0.2501, 0.7714], ["O", 0.2043, 0.3072, 0.938], ["N", 0.3537, 0.7888, 0.6643], ["O", 0.614, 0.0943, 0.3061], ["O", 0.8209, 0.7733, 0.8449], ["Si", 0.3671, 0.72, 0.5367], ["O", 0.9339, 0.4661, 0.6953], ["O", 0.1901, 0.5489, 0.7255], ["Si", 0.7496, 0.6053, 0.4979], ["Si", 0.4169, 0.7442, 0.7879], ["O", 0.2212, 0.109, 0.0378], ["O", 0.9164, 0.0548, 0.3476], ["O", 0.8062, 0.871, 0.6574], ["O", 0.8604, 0.9853, 0.8359], ["Si", 0.5269, 0.3904, 0.7426], ["Si", 0.9569, 0.5507, 0.6009], ["O", 0.7295, 0.1793, 0.6621], ["O", 0.6451, 0.2952, 0.3322], ["O", 0.8664, 0.8864, 0.0275], ["O", 0.1534, 0.8292, 0.5863], ["O", 0.3003, 0.1504, 0.6], ["Sr", 0.5153, 0.5937, 0.3112], ["O", 0.4138, 0.8452, 0.8707], ["Si", 0.3953, 0.8766, 0.3473], ["O", 0.135, 0.3816, 0.2888], ["Sr", 0.5679, 0.9009, 0.606], ["N", 0.4937, 0.2058, 0.4784], ["O", 0.6522, 0.9162, 0.7957], ["Sr", 0.8507, 0.8567, 0.3119], ["O", 0.8145, 0.6824, 0.2302], ["O", 0.7144, 0.9645, 0.4521], ["O", 0.5193, 0.9089, 0.0738], ["Sr", 0.7944, 0.5313, 0.8199], ["O", 0.3045, 0.9488, 0.2761], ["Si", 0.5461, 0.2055, 0.351], ["O", 0.0661, 0.2258, 0.1426], ["N", 0.6931, 0.5086, 0.1566], ["Si", 0.7778, 0.889, 0.7905], ["O", 0.0998, 0.1761, 0.3523], ["Si", 0.2812, 0.2272, 0.0087], ["O", 0.4509, 0.7969, 0.2469], ["O", 0.653, 0.8926, 0.2569], ["N", 0.4928, 0.9401, 0.4163], ["O", 0.6906, 0.6062, 0.6222], ["O", 0.2291, 0.9763, 0.7265], ["O", 0.1346, 0.184, 0.7354], ["Si", 0.5057, 0.2925, 0.9448], ["Si", 0.0555, 0.2791, 0.2691], ["Si", 0.4283, 0.3377, 0.1856], ["Si", 0.0874, 0.917, 0.513], ["O", 0.5025, 0.494, 0.6543], ["Si", 0.0915, 0.1029, 0.0854], ["O", 0.4621, 0.2856, 0.674], ["N", 0.6194, 0.2123, 0.8942], ["Sr", 0.2912, 0.3075, 0.4041], ["O", 0.0384, 0.5476, 0.1205], ["O", 0.3431, 0.6447, 0.8455], ["O", 0.3274, 0.7934, 0.4297], ["Sr", 0.5135, 0.0198, 0.8835], ["Si", 0.1984, 0.5289, 0.5884], ["O", 0.1557, 0.5919, 0.9391], ["N", 0.7574, 0.301, 0.0707], ["Si", 0.0472, 0.0541, 0.3225], ["O", 0.4872, 0.0662, 0.6751], ["O", 0.18, 0.8011, 0.1813]]}, "structure_after_r2scan": {"lattice_angstrom": [[12.349, -0.155, 0.14], [-0.155, 11.741, -0.04], [0.14, -0.04, 12.077]], "sites_fractional": [["N", 0.0014, 0.0756, 0.9888], ["O", 0.4016, 0.1961, 0.948], ["N", 0.115, 0.9223, 0.3774], ["O", 0.768, 0.6604, 0.0086], ["N", 0.4912, 0.6809, 0.5221], ["O", 0.4293, 0.22, 0.2617], ["O", 0.8137, 0.2662, 0.8674], ["Sr", 0.8598, 0.0638, 0.5543], ["O", 0.9261, 0.2928, 0.2935], ["O", 0.6141, 0.7237, 0.1403], ["O", 0.2355, 0.4043, 0.5669], ["N", 0.6685, 0.3771, 0.7276], ["O", 0.104, 0.0415, 0.5671], ["N", 0.1054, 0.9962, 0.1896], ["Si", 0.2041, 0.6411, 0.8227], ["O", 0.0647, 0.54, 0.5449], ["Si", 0.7383, 0.2197, 0.9787], ["Si", 0.2269, 0.8491, 0.6972], ["O", 0.3011, 0.2942, 0.1158], ["Sr", 0.8869, 0.4647, 0.1868], ["O", 0.9739, 0.7014, 0.9697], ["Sr", 0.3257, 0.8883, 0.0498], ["Sr", 0.0213, 0.291, 0.8642], ["Si", 0.6386, 0.3705, 0.1517], ["Si", 0.1989, 0.0998, 0.6515], ["Sr", 0.8086, 0.1485, 0.2162], ["Si", 0.1878, 0.8985, 0.2561], ["O", 0.8139, 0.7201, 0.4854], ["O", 0.5245, 0.6996, 0.7456], ["Si", 0.8574, 0.7572, 0.9683], ["Si", 0.8856, 0.0115, 0.9643], ["Si", 0.0288, 0.5786, 0.0027], ["O", 0.9381, 0.6797, 0.6531], ["O", 0.1706, 0.7734, 0.7984], ["Sr", 0.6763, 0.3416, 0.5202], ["Sr", 0.2883, 0.3552, 0.7552], ["Si", 0.7163, 0.6373, 0.1354], ["O", 0.2663, 0.6209, 0.5164], ["N", 0.5188, 0.3328, 0.0881], ["O", 0.8508, 0.5103, 0.5454], ["Sr", 0.2127, 0.5591, 0.236], ["O", 0.6818, 0.5305, 0.4274], ["Si", 0.8852, 0.7793, 0.5852], ["N", 0.4751, 0.4004, 0.8644], ["N", 0.3835, 0.4491, 0.2647], ["Si", 0.6182, 0.988, 0.3604], ["O", 0.9479, 0.4733, 0.971], ["O", 0.7821, 0.0905, 0.0092], ["O", 0.9641, 0.8719, 0.5214], ["Si", 0.5459, 0.6221, 0.6322], ["Si", 0.5626, 0.8459, 0.1678], ["Si", 0.449, 0.1712, 0.5915], ["Si", 0.7091, 0.2523, 0.7762], ["O", 0.205, 0.2969, 0.9255], ["N", 0.3466, 0.7874, 0.6625], ["O", 0.626, 0.1179, 0.3088], ["O", 0.8167, 0.77, 0.8412], ["Si", 0.3616, 0.7199, 0.5327], ["O", 0.9507, 0.464, 0.7301], ["O", 0.1884, 0.5567, 0.7167], ["Si", 0.7525, 0.5949, 0.5147], ["Si", 0.4075, 0.7477, 0.7862], ["O", 0.2217, 0.0995, 0.031], ["O", 0.9238, 0.0334, 0.3374], ["O", 0.8102, 0.8685, 0.6531], ["O", 0.8624, 0.987, 0.8317], ["Si", 0.5324, 0.3895, 0.7401], ["Si", 0.9563, 0.5405, 0.6237], ["O", 0.7464, 0.1736, 0.673], ["O", 0.6177, 0.3258, 0.2879], ["O", 0.8576, 0.8843, 0.0249], ["O", 0.1527, 0.8254, 0.5889], ["O", 0.3096, 0.1496, 0.5829], ["Sr", 0.5271, 0.5815, 0.3156], ["O", 0.4046, 0.8541, 0.8676], ["Si", 0.4022, 0.885, 0.3455], ["O", 0.1301, 0.3803, 0.3008], ["Sr", 0.5736, 0.8964, 0.598], ["N", 0.5046, 0.2251, 0.4719], ["O", 0.656, 0.9184, 0.7884], ["Sr", 0.8412, 0.8402, 0.3137], ["O", 0.8136, 0.6746, 0.215], ["O", 0.7161, 0.9717, 0.4458], ["O", 0.5187, 0.9208, 0.0714], ["Sr", 0.7939, 0.5081, 0.8502], ["O", 0.3118, 0.9545, 0.2743], ["Si", 0.5363, 0.2193, 0.3371], ["O", 0.0673, 0.2156, 0.1488], ["N", 0.6733, 0.5073, 0.1611], ["Si", 0.7783, 0.8881, 0.7861], ["O", 0.0973, 0.1656, 0.3541], ["Si", 0.2796, 0.2256, 0.0024], ["O", 0.4592, 0.8011, 0.2491], ["O", 0.655, 0.9103, 0.2481], ["N", 0.4971, 0.9566, 0.4113], ["O", 0.6808, 0.6258, 0.6267], ["O", 0.2319, 0.985, 0.7218], ["O", 0.1448, 0.1979, 0.7205], ["Si", 0.5056, 0.2968, 0.9499], ["Si", 0.0543, 0.2732, 0.2751], ["Si", 0.4083, 0.3394, 0.1826], ["Si", 0.0937, 0.9135, 0.5128], ["O", 0.5026, 0.4928, 0.6538], ["Si", 0.0948, 0.0936, 0.0841], ["O", 0.462, 0.282, 0.6777], ["N", 0.6223, 0.2171, 0.8996], ["Sr", 0.2837, 0.2967, 0.4054], ["O", 0.0529, 0.5704, 0.1309], ["O", 0.3336, 0.6445, 0.8444], ["O", 0.3311, 0.803, 0.4298], ["Sr", 0.517, 0.0256, 0.8681], ["Si", 0.1905, 0.5276, 0.5819], ["O", 0.1418, 0.585, 0.9268], ["N", 0.7438, 0.2981, 0.0927], ["Si", 0.053, 0.038, 0.3166], ["O", 0.4935, 0.0656, 0.658], ["O", 0.2062, 0.7814, 0.1934]]}, "run_times": ["r²SCAN and HSE06 on the channel's crystal in our DFT code (4 atoms): 11 s on 16 vCPUs (Intel Xeon).", "melt, quench and vibrations of the glass with PET-MAD, 6 runs (117 atoms): 1,943 to 2,346 s each on 4 vCPUs (AMD EPYC).", "r²SCAN relaxation of the glass in our DFT code, 6 runs (117 atoms): 270 to 652 s each on 16 vCPUs (AMD EPYC, Intel Xeon).", "levels of the glass in our DFT code, once with HSE06 and twice with dielectric-dependent PBE0, 6 runs (117 atoms): 281 to 407 s each on 16 vCPUs (Intel Xeon).", "melt and quench of the insulator on the channel with PET-MAD, 10 runs (296 atoms): 750 to 1,705 s each on 16 vCPUs (AMD EPYC, Intel Xeon).", "r²SCAN relaxation of the stack in our DFT code, 10 runs (386 atoms): 484 to 1,129 s each on 16 vCPUs (Intel Xeon)."]}